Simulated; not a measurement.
{"formula": "C12H12B2F4N4O", "space_group": "P2_1", "property": "relaxed structure and formation energy", "method": {"name": "r²SCAN+rVV10", "program": "dft", "known_error": "On molecular and organic crystals with hydrogen in our tests, none with a Hubbard U, it put 14 formation energies 0.1 eV per atom below their measured enthalpies, and made volumes 5% too small, on average. Its competing phases and elements may have used any of our builds. Put on one zero, their energies agreed within 0.13 meV per atom in nine of ten, but about one magnetic run in fifty ended in another state."}, "notes": ["The hull is built from a list of measured and predicted phases of these elements, in the same method. Most of those were relaxed by a learned potential and then loosely by DFT, which in a few left the potential's cell as it was.", "The formation energy leaves out zero-point energy, which matters with so much hydrogen, and in our tests those of compounds rich in N–H bonds lay 0.06 to 0.19 eV per atom below their measured enthalpies.", "The cohesive energy is relative to free atoms, and not to free molecules.", "An organic compound can lie far above the hull and still keep, since its bonds change only over high barriers.", "The groups are judged by their atoms' distances, and leave out bonds to metals.", "A label such as C1 counts that element's sites, in the structure's order.", "The formation energy is relative to graphite, H₂ molecules, α-rhombohedral B, O₂ molecules, N₂ molecules and F₂ molecules.", "Our list of phases has no other structure of this formula, so none was compared.", "In a crystal of molecules, the gap in r²SCAN+rVV10 was typically 35 to 45% narrower than by G₀W₀ in our tests."], "structure": {"cell": {"a": 10.069, "b": 4.716, "c": 14.753, "beta": 110.46}, "sites": [["C", "2a", 0.005, 0, 0.2714], ["C", "2a", 0.0349, 0.252, 0.1225], ["C", "2a", 0.0509, 0.6751, 0.4209], ["C", "2a", 0.0793, 0.0696, 0.21], ["C", "2a", 0.0861, 0.8091, 0.3409], ["C", "2a", 0.2116, 0.7695, 0.3209], ["C", "2a", 0.2715, 0.2914, 0.9317], ["C", "2a", 0.2792, 0.1476, 0.8507], ["C", "2a", 0.3322, 0.6156, 0.3703], ["C", "2a", 0.3711, 0.5076, 0.9526], ["C", "2a", 0.3854, 0.2767, 0.8248], ["C", "2a", 0.4314, 0.1878, 0.7485], ["H", "2a", 0.0634, 0.1766, 0.5949], ["H", "2a", 0.0753, 0.8151, 0.896], ["H", "2a", 0.0445, 0.1372, 0.0606], ["H", "2a", 0.0991, 0.5771, 0.7356], ["H", "2a", 0.0882, 0.4561, 0.4328], ["H", "2a", 0.101, 0.4418, 0.1328], ["H", "2a", 0.1012, 0.7894, 0.4888], ["H", "2a", 0.202, 0.2477, 0.9714], ["H", "2a", 0.2168, 0.9699, 0.8133], ["H", "2a", 0.3404, 0.4922, 0.434], ["H", "2a", 0.3943, 0.67, 0.0071], ["H", "2a", 0.4838, 0.1317, 0.1143], ["B", "2a", 0.3177, 0.9284, 0.1942], ["B", "2a", 0.4098, 0.9589, 0.6061], ["O", "2a", 0.3492, 0.0162, 0.6839], ["N", "2a", 0.2051, 0.9312, 0.2407], ["N", "2a", 0.4396, 0.4961, 0.8885], ["N", "2a", 0.445, 0.6122, 0.3452], ["N", "2a", 0.4472, 0.754, 0.2635], ["F", "2a", 0.2697, 0.8007, 0.1032], ["F", "2a", 0.329, 0.0881, 0.5211], ["F", "2a", 0.3633, 0.2037, 0.1838], ["F", "2a", 0.4249, 0.6744, 0.5937]], "relaxed_in": "r²SCAN+rVV10", "before_relaxation": {"source": "a measured one from the Crystallography Open Database", "space_group": "P2_1", "cell": {"a": 10.248, "b": 4.821, "c": 15.131, "beta": 109.22}, "sites": [["C", "2a", 0.0161, 0, 0.2718], ["C", "2a", 0.0475, 0.2514, 0.1282], ["C", "2a", 0.0573, 0.6911, 0.4187], ["C", "2a", 0.0894, 0.0699, 0.2125], ["C", "2a", 0.0944, 0.822, 0.3401], ["C", "2a", 0.2191, 0.7842, 0.3213], ["C", "2a", 0.2705, 0.267, 0.9274], ["C", "2a", 0.2803, 0.1386, 0.8474], ["C", "2a", 0.3367, 0.6384, 0.3698], ["C", "2a", 0.367, 0.4703, 0.9516], ["C", "2a", 0.3841, 0.268, 0.8242], ["C", "2a", 0.4315, 0.1943, 0.7482], ["H", "2a", 0.0385, 0.2251, 0.5901], ["H", "2a", 0.0422, 0.8281, 0.8802], ["H", "2a", 0.0444, 0.1441, 0.0741], ["H", "2a", 0.072, 0.5632, 0.7336], ["H", "2a", 0.0732, 0.4948, 0.4191], ["H", "2a", 0.1133, 0.3989, 0.1364], ["H", "2a", 0.1133, 0.7696, 0.4771], ["H", "2a", 0.2089, 0.2214, 0.9585], ["H", "2a", 0.2264, 0.9918, 0.8154], ["H", "2a", 0.3371, 0.5413, 0.423], ["H", "2a", 0.3827, 0.5892, 0.0024], ["H", "2a", 0.4969, 0.0826, 0.1093], ["B", "2a", 0.3248, 0.9339, 0.1964], ["B", "2a", 0.4105, 0.9793, 0.6079], ["O", "2a", 0.3502, 0.0334, 0.6836], ["N", "2a", 0.2136, 0.9394, 0.2424], ["N", "2a", 0.4367, 0.4718, 0.8895], ["N", "2a", 0.4479, 0.6288, 0.3453], ["N", "2a", 0.4499, 0.7607, 0.2631], ["F", "2a", 0.2795, 0.8059, 0.1096], ["F", "2a", 0.3349, 0.1057, 0.5264], ["F", "2a", 0.3715, 0.1968, 0.1856], ["F", "2a", 0.4257, 0.7042, 0.5954]]}}, "values": {"formation_energy_eV_per_atom": -0.614, "energy_above_hull_meV_per_atom": 214, "cohesive_energy_eV_per_atom": 5.15, "band_gap_eV": 2.24, "gap_is_direct": false, "least_direct_gap_eV": 2.43, "density_g_per_cm3": 1.65, "volume_Å3_per_atom": 9.38, "magnetic_order": "none", "covalent_groups_of_non_metals_per_formula_unit": {"C12H12B2F4N4O": 1}, "dimensions_of_bonding": 0, "is_polar": true, "nearest_neighbours_Å": {"H–N": 1.01, "C–H": 1.08, "C–O": 1.3, "C–N": 1.31, "B–F": 1.37, "C–C": 1.38}, "neighbours": {"C1, C7 and C8": "1 H at 1.08 Å and 2 C at 1.39 to 1.40 Å (C–C–C 107 to 109°)", "C2 and C3": "3 H at 1.09 Å and 1 C at 1.48 to 1.49 Å", "C4, C6 and C11": "1 N at 1.36 to 1.39 Å and 2 C at 1.38 to 1.48 Å", "C5": "3 C (1 at 1.39, 1 at 1.41 and 1 at 1.49 Å)", "C9 and C10": "1 H at 1.08 Å, 1 N at 1.31 to 1.35 Å and 1 C at 1.38 to 1.39 Å (N–C–C 109 to 123°)", "C12": "1 O at 1.30 Å, 1 N at 1.33 Å and 1 C at 1.42 Å", "H1, H2, H3, H4, H5, H6, H7, H8, H9, H10 and H11": "1 C at 1.08 to 1.09 Å", "H12": "1 N at 1.01 Å, facing 1 F at 1.87 Å (N–H···F 142°)", "B1": "2 F at 1.39 and 1.40 Å and 2 N at 1.52 and 1.58 Å", "B2": "2 F at 1.37 and 1.38 Å, 1 O at 1.50 Å and 1 N at 1.56 Å", "O": "1 C at 1.30 Å and 1 B at 1.50 Å (C–O–B 110°)", "N1": "2 C at 1.36 and 1.39 Å and 1 B at 1.52 Å", "N2": "1 H at 1.01 Å and 2 C at 1.35 and 1.38 Å (C–N–C 109°)", "N3 and N4": "1 C at 1.31 to 1.33 Å, 1 N at 1.38 Å (C–N–N 107 to 121°) and 1 B at 1.56 to 1.58 Å", "F1, F2, F3 and F4": "1 B at 1.37 to 1.40 Å"}, "lowest_mixture_of_other_formulas": [{"formula": "NH4F", "space_group": "P-43m", "share_of_atoms": 0.411, "formation_energy_eV_per_atom": -0.962, "structure_is_from": "our own calculations"}, {"formula": "C", "share_of_atoms": 0.343}, {"formula": "BNH3F3", "space_group": "Pbca", "share_of_atoms": 0.122, "formation_energy_eV_per_atom": -1.88, "structure_is_from": "the Materials Project"}, {"formula": "NH4B3O5", "space_group": "C2/c", "share_of_atoms": 0.074, "formation_energy_eV_per_atom": -1.793, "structure_is_from": "the Materials Project"}, {"formula": "BN", "space_group": "P6_3/mmc", "share_of_atoms": 0.05, "formation_energy_eV_per_atom": -1.409, "structure_is_from": "the Materials Project"}], "energy_above_that_mixture_meV_per_atom": 214}, "measured": ["Measured at an unlisted temperature: a = 10.248 Å, b = 4.821 Å, c = 15.131 Å and β = 109.22° (Chemical communications (Cambridge, England), 2020; COD 7126359). The relaxed volume is 7.0% smaller. In the measured cell, the relaxed fractional coordinates put every atom but H within 0.21 Å of its measured place, and every H within 0.43 Å. A measured place of H is often rough, above all where it was found with X-rays, which hardly see H and put it too near the atom that it is bonded to."], "notes_on_the_results": {"notes": ["DFT reaches this structure both by itself and after a learned potential has taken the relaxation's first steps. No distortion of lower symmetry was looked for, except any that an order of spins or orbitals brings, so the crystal may be unstable against one.", "Its volume ends 7% smaller than in the measured structure from which it began. The calculation leaves out thermal and zero-point expansion.", "The strongest bonds, judged by their lengths, form separate C₁₂H₁₂B₂ON₄F₄ groups, and the shortest contact between those is H–H at 2.28 Å. Between atoms other than H it is N–F at 2.85 Å.", "The NH₄F in the mixture lies 11 meV per atom below a measured form, which is in space group P6_3mc (COD 2107259).", "No moments survive from a start with parallel spins.", "The band gap is indirect, from a point near k = (0, 0.46, 0) to the zone-boundary point k = (0.5, 0, 0). The least direct gap lies at a point near k = (0, 0.4, 0). Here k is in the reciprocal axes of the conventional cell."]}, "run_times": {"relaxation_and_ground_state": ["The learned potential PET-MAD, first guess at the structure, which DFT may not use (70 atoms): 45 s on 4 vCPUs (AMD EPYC).", "r²SCAN+rVV10 single point, 2 runs (70 atoms, 18 k-points, spin-polarised): 39 to 47 s each on 16 vCPUs (Intel Xeon).", "r²SCAN+rVV10 relaxation, 3 runs (70 atoms): from 48 s (12 k-points, 11 steps) to 92 s (18 k-points, 15 steps) on 16 vCPUs (Intel Xeon), summing to 3.2 min.", "r²SCAN+rVV10 single point with band energies, 3 runs (70 atoms, 18 k-points): from 12 s (bands at 10 k-points) to 52 s (bands at 31 k-points) on 16 vCPUs, summing to 94 s.", "Together these used 1.7 vCPU-hours."]}}